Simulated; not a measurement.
{"what": "The least recoil energy that knocks Cu off a surface, as in sputtering and in the ion step of plasma atomic layer etching", "surface": "bare Cu(111), then modified (added O: 12 in the cell, or 18.2 per nm²)", "kick": "It's given to the Cu atom, along the outward normal.", "series": "Other records change the material, its ending, the modifier, its coverage, the kicked atoms or the angle.", "method": "Born–Oppenheimer molecular dynamics in plane-wave PAW DFT, with r²SCAN in VASP, a cutoff of 400 eV and no dipole correction. It has a shifted 2×2 mesh, Gaussian smearing of 0.2 eV, whose free energy it follows, and the PAW files Cu and O.", "search": "The kicked atoms are given one common velocity, and the rest start still, at 0 K. Velocity Verlet moves them on VASP's forces, with no thermostat and a time step that keeps each move under about 0.1 Å. As bonds stretch, the electrons are solved again from spin-polarised starts, and a lower state is taken. A trial near the threshold then goes back to about where that state became the lower. The energy that it still gains is added to the outward motion of the kicked atoms and their ligands. A trial ends once the leading atom has turned back, or has come clear, with whatever it carries, by 2.5 Å more than the covalent radii's sum and at least 4 Å, or by 0.8 Å less once it's over the whole slab and pulled by under 0.2 eV/Å. One that does neither in 1.6 ps or 700 steps, or that nears the slab's next image, counts as not leaving. One that is clear counts as leaving if it has energy to spare. That is its kinetic energy along the normal, less the binding that remains and the numerical drift of the total energy, of which a hot molecule, or one with atoms that weren't kicked, is charged only its rise's share. The binding comes from the slab and the fragment calculated apart, each neutral and as it stands. Kicks are tried until one that takes it off and one that doesn't lie within 6%. That assumes that a stronger kick never does less, which can fail where the atom runs into others or can take them with it.", "limits": "This is one site and one direction, and counts only the first flight. What leaves is taken to be neutral, and the electrons stay in their lowest state that was found. Their total spin is free to change, which a real flight may be too quick for, and would then cost more. There are no vibrations, which would spread the threshold, and no spin–orbit coupling, which would lower it for a heavy open-shell atom. It isn't the ion energy at which sputtering begins, since an ion passes on only part of its energy, and that has to be turned outwards.", "check_against_measurements": "Three thresholds in r²SCAN were checked against electron-beam damage. A threshold's largest part is the energy to free an atom, which was checked by 24 elements' cohesive energies, without zero-point or spin–orbit terms. In r²SCAN those are a mean of 0.36 eV (6%) off, and the differences between elements 0.51 eV (25%), of which 94% have the right sign. The three thresholds meet the marks that were set beforehand, but those differences miss theirs, of 20%, so a comparison between elemental solids is rough. Cu's own cohesive energy is 3.86 eV, 10.7% over the measured one (Kittel, 2005). Its bonds to other elements weren't checked.", "slab": "Cu₆₀O₁₂, over 66 Å². The slab was cut from the bulk crystal, with 5 atomic layers. The lowest 2 are held at the bulk's places. The modified layer is the lowest, in r²SCAN+rVV10 in our DFT code, of those that learned potentials proposed after 18,353 trial structures. A plasma leaves a layer that is less ordered, and often thicker. Its lattice is r²SCAN+rVV10's, from our DFT code. Its free atoms were relaxed in r²SCAN in VASP, to a largest force of 0.04 eV/Å.", "threshold_in_r²SCAN": {"no_threshold": "The search was stopped unfinished, for want of computing time. A kick of 9.304 eV took the Cu off, as Cu. One of 7.443 eV didn't."}, "the_kicked_atoms": {"about": "In r²SCAN, before the kick. Bonds are judged by distance, up to 1.25 times the covalent radii's sum, but none is counted between a compound's cations, and only one for an H on a non-metal. Bader's charges scatter by about 0.1 e between like atoms.", "kicked_mass_Da": 63.5, "depth_of_the_Cu_under_the_highest_atom_Å": 0.89, "bonds_to_the_rest_Å": {"Cu–Cu": [2.6, 2.68, 2.71, 3.05, 3.07], "Cu–O": [1.82, 1.85, 2.37]}, "in_the_way": "Going straight, a kicked Cu would pass 1.59 Å from O 35. They're 1.82 Å apart at rest, and their covalent radii sum to 1.98. So it probably has to squeeze past, and the threshold may not be a measure of its bonds alone.", "Bader_charges_e": {"the_kicked_Cu": 0.72, "mean_of_the_atoms_that_hold_it": {"Cu": 0.7, "O": -1.05}}, "the_slab's_moment_μB": 3.13}, "trials_in_r²SCAN": [{"kick_eV": 7.443, "outcome": "the Cu turned back", "after_fs": 197, "steps_calculated": 103, "highest_rise_Å": 4.22, "drift_of_the_total_energy_%_of_the_kick": -0.6}, {"kick_eV": 9.304, "outcome": "Cu leaves", "after_fs": 118, "steps_calculated": 82, "highest_rise_Å": 4.67, "kinetic_energy_along_the_normal_eV": 3.33, "binding_that_remains_eV": 0.15, "spare_eV": 3.18, "drift_of_the_total_energy_%_of_the_kick": -1.7}], "tests_of_the_method": {"The frozen removal energy in r²SCAN on a shifted 4×4 mesh": {"eV": 5.12, "difference_eV": 0.01, "difference_%": 0.3}}, "structure": {"about": "In Å, with atoms counted from 0.", "cell": [[8.721, 0.0, 0.0], [-4.36, 7.553, 0.0], [0.0, 0.0, 26.0]], "symbols": ["Cu", "Cu", "Cu", "Cu", "Cu", "Cu", "Cu", "Cu", "Cu", "Cu", "Cu", "Cu", "Cu", "Cu", "Cu", "Cu", "Cu", "Cu", "Cu", "Cu", "Cu", "Cu", "Cu", "Cu", "Cu", "Cu", "Cu", "Cu", "Cu", "Cu", "Cu", "Cu", "Cu", "Cu", "Cu", "O", "O", "Cu", "Cu", "Cu", "Cu", "Cu", "Cu", "Cu", "Cu", "Cu", "Cu", "Cu", "Cu", "Cu", "Cu", "Cu", "Cu", "Cu", "Cu", "Cu", "Cu", "Cu", "Cu", "Cu", "Cu", "Cu", "O", "O", "O", "O", "O", "O", "O", "O", "O", "O"], "positions": [[-1.454, 2.518, 2.0], [-1.454, 5.035, 2.0], [-3.634, 6.294, 2.0], [0.727, 1.259, 2.0], [0.727, 3.776, 2.0], [2.907, 0.0, 2.0], [2.907, 2.518, 2.0], [2.907, 5.035, 2.0], [0.727, 6.294, 2.0], [5.087, 1.259, 2.0], [5.087, 3.776, 2.0], [7.267, 0.0, 2.0], [-0.727, 1.259, 4.056], [-0.727, 3.776, 4.056], [-2.907, 5.035, 4.056], [1.454, 0.0, 4.056], [1.454, 2.518, 4.056], [-0.727, 6.294, 4.056], [3.634, 1.259, 4.056], [3.634, 3.776, 4.056], [1.454, 5.035, 4.056], [5.814, 0.0, 4.056], [5.814, 2.518, 4.056], [3.634, 6.294, 4.056], [-2.162, 6.284, 6.15], [2.175, 1.232, 6.147], [-0.019, 5.002, 6.117], [4.348, -0.001, 6.109], [4.359, 2.516, 6.08], [2.168, 3.768, 6.108], [2.189, 6.284, 6.112], [-1.484, 4.955, 8.213], [2.849, 0.029, 8.38], [2.939, 5.021, 8.169], [5.159, 0.773, 13.164], [5.053, -0.808, 14.082], [2.434, 0.673, 10.472], [0.006, -0.018, 6.09], [-0.011, 2.512, 6.118], [-2.2, 3.771, 6.136], [6.542, 1.256, 6.105], [4.365, 5.016, 6.109], [-3.645, 6.275, 8.087], [0.717, 1.246, 8.136], [-1.481, 2.536, 8.156], [0.763, 3.771, 8.188], [0.81, 6.279, 8.079], [5.1, 1.245, 8.115], [2.887, 2.534, 8.115], [7.24, -0.016, 8.146], [4.814, 4.198, 9.605], [-4.007, 4.057, 12.22], [3.725, -1.652, 13.194], [1.414, 2.148, 10.361], [-0.732, 4.355, 11.153], [-2.166, 6.592, 11.289], [2.271, 4.574, 10.995], [0.826, 6.911, 10.543], [6.435, -1.588, 13.187], [3.866, 1.611, 11.197], [3.701, 6.876, 10.774], [6.694, 1.867, 10.77], [3.494, 5.441, 12.124], [3.841, -1.337, 9.455], [4.307, 2.428, 9.373], [3.732, 8.504, 9.654], [0.789, 3.842, 10.18], [5.338, 2.325, 12.147], [6.789, 3.545, 9.794], [5.179, 6.0, 9.971], [2.348, -2.501, 12.342], [6.547, 0.124, 11.555]], "held_atoms": [0, 1, 2, 3, 4, 5, 6, 7, 8, 9, 10, 11, 12, 13, 14, 15, 16, 17, 18, 19, 20, 21, 22, 23], "kicked_atoms": [58], "direction_of_the_kick": [0, 0, 1], "moves_of_over_0.2_Å_by_the_end_of_the_trial_at_9.304_eV": {"Cu 34": [0.2, -0.27, 0.09], "O 35": [0.39, -0.22, 0.11], "Cu 52": [0.17, 0.14, 0.29], "Cu 56": [-0.1, 0.07, 0.3], "Cu 58": [-0.25, 0.21, 4.67], "Cu 60": [-0.08, 0.01, 0.2], "O 65": [-0.11, -0.16, 0.13], "O 67": [-0.08, -0.09, 0.19], "O 70": [0.26, 0.14, 0.12]}}, "run_times": ["r²SCAN relaxation in VASP (72 atoms): 3,771 s on 32 vCPUs (AMD EPYC).", "single point in VASP (r²SCAN), 5 runs (71 to 72 atoms): 704 to 4,438 s each on 32 vCPUs (AMD EPYC, Intel Xeon).", "single points of a free atom or molecule in VASP, in several spin states (r²SCAN) (1 atoms): 79 s on 16 vCPUs (AMD EPYC).", "a leg of a r²SCAN trajectory in VASP, 15 runs (72 atoms): 3,955 to 23,176 s each on 32 vCPUs (AMD EPYC, Intel Xeon).", "single points in VASP (r²SCAN, r²SCAN+rVV10, PBEsol, RPBE), 2 runs (71 to 72 atoms): 1,147 to 1,428 s each on 32 vCPUs (AMD EPYC).", "single points of a free atom or molecule in VASP, in several spin states (r²SCAN, r²SCAN+rVV10, PBEsol, RPBE) (1 atoms): 105 s on 16 vCPUs (AMD EPYC).", "r²SCAN single point in VASP, with Bader's charges by critic2 (72 atoms): 1,141 s on 32 vCPUs (AMD EPYC)."]}